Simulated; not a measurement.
{"formula": "SrIn2As2", "space_group": "P6_3/mmc", "property": "Bader charges", "method": {"name": "r²SCAN+rVV10, with Bader's analysis of the density", "program": "our DFT code", "known_error": "In our tests on over 100 crystals, our DFT code's and VASP's mean charges of an element differed by 0.01 e in the median, and by about 0.3 e at most, in perchlorates, where our DFT code's match a calculation with all the electrons."}, "notes": ["A Bader charge is not an oxidation state: in a salt it's usually smaller, and in an alloy it also counts how the atoms share the space.", "Our own script averages the atoms' charges, and gives any maximum of the density on a bond between two like atoms of a non-metal or metalloid to those atoms."], "caution": "The crystal's structure or ground state is in some doubt; see the notes after the results.", "values": {"mean_charges_e": {"Sr": 1.42, "In": 0.57, "As": -1.29}, "mean_basin_volumes_Å3": {"Sr": 19.5, "In": 26.6, "As": 33.9}}, "structure": {"cell": {"a": 4.229, "c": 18.13}, "sites": [["Sr", "2a", 0, 0, 0], ["In", "4f", "1/3", "2/3", 0.1733], ["As", "4f", "1/3", "2/3", 0.6087]], "relaxed_in": "r²SCAN+rVV10", "starting_structure": "a calculated one from the Materials Project"}, "ground_state": {"method": "r²SCAN+rVV10", "program": "our DFT code", "energy_above_hull_meV_per_atom": 0, "magnetic_order": "none"}, "notes_on_the_results": {"notes": ["The remaining notes are on the crystal's structure and ground state.", "Learned potentials relaxed some other structures of this formula and put them higher, and DFT didn't calculate them, so one may still be lower.", "In r²SCAN+rVV10, a gap as narrow as this crystal's is often half the real one, or less."]}, "run_times": {"this_property": ["Our DFT code, r²SCAN+rVV10 single point with Bader charges (10 atoms, 432 k-points): 24 s on 4 vCPUs (AMD EPYC)."]}}